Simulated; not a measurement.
{"formula": "SrAg2PuCl8", "space_group": "P-1", "property": "band gap", "method": {"name": "HSE06, without phonons or spin–orbit coupling", "program": "dft", "known_error": "We have no test on such magnets, and in our tests on four magnetic dioxides of actinides HSE06 missed the measured gap by 0.3 eV on average."}, "notes": ["Whether the gap is direct is judged in the zone of the magnetic cell, which is twice as large as the crystal's primitive cell and folds its bands.", "Spin–orbit coupling, which is left out, splits a partly filled f shell, and may change this gap markedly.", "The remaining notes are on the crystal's structure and ground state.", "A partly filled 5f shell has several states in r²SCAN, and a calculation can end in one that is up to 0.1 eV per atom above the lowest, with another gap and another ranking of the magnetic orders.", "r²SCAN puts the filled 5f levels of plutonium too high and the empty ones too low, so the real gap may be much wider than r²SCAN's, as it was by 1.5 to 2 eV in our tests of three dioxides.", "r²SCAN+rVV10 can choose the wrong magnetic order, or give one to a crystal that really has none."], "caution": "The crystal's structure or ground state is in some doubt; see the notes after the results.", "structure": {"cell": {"a": 6.144, "b": 6.343, "c": 8.405, "alpha": 90.11, "beta": 90.33, "gamma": 91.51}, "sites": [["Ag", "2i", 0.4948, 0.4972, 0.7559], ["Sr", "1a", 0, 0, 0], ["Pu", "1b", 0, 0, 0.5], ["Cl", "2i", 0.2366, 0.8398, 0.2729], ["Cl", "2i", 0.2407, 0.8445, 0.7286], ["Cl", "2i", 0.2618, 0.333, 0.5014], ["Cl", "2i", 0.2662, 0.361, 0.0033]], "relaxed_in": "r²SCAN+rVV10", "starting_structure": "a calculated one from the Alexandria database"}, "values": {"band_gap_eV": 1.2, "gap_type": "indirect, but nearly direct", "least_direct_gap_eV": 1.22, "band_gap_with_spin_orbit_eV": null}, "ground_state": {"method": "r²SCAN+rVV10", "program": "dft", "energy_above_hull_meV_per_atom": 56, "band_gap_eV": 0.43, "band_gap_with_spin_orbit_eV": 0.53, "magnetic_order": "antiferromagnetic", "kind_of_order_is_decided_in_this_method": false}, "notes_on_the_results": {"notes": ["HSE06 with spin–orbit coupling isn't set up here for magnets. The change that the coupling makes in r²SCAN+rVV10 would leave a gap of 1.29 eV, but what it does to this partly filled shell there needn't hold in HSE06.", "The remaining notes are on the crystal's structure and ground state.", "The crystal's structure is within 0.1 Å of space group P2/m.", "The ground state's moments on plutonium are the spins alone, without the orbital moments that spin–orbit coupling brings. The real moments on plutonium, and their order, may be quite different, or they may vanish.", "The magnetic order is undecided, since the lowest states are too close to rank with confidence.", "The gap depends on the order: in r²SCAN+rVV10 and on the same k-points, another state, with a net moment of 4.0 μB per formula unit, has a gap that is 0.09 eV narrower."]}, "run_times": {"this_property": ["HSE06 single point with band energies, 2 runs (24 atoms, 12 k-points, bands at 4 k-points, spin-polarised): 21 to 31 min each on 32 vCPUs (Intel Xeon).", "PBEsol+U single point (24 atoms, 8 k-points, spin-polarised): 5.0 min on 16 vCPUs (Intel Xeon).", "PBEsol+U single point (24 atoms, 8 k-points, spin-polarised): 2.5 min on 4 vCPUs (Intel Xeon).", "PBEsol+U search for the lowest filling of the orbitals (24 atoms, 8 k-points, spin-polarised, light settings): 11 min on 4 vCPUs (Intel Xeon).", "Together these used 30 vCPU-hours."]}}